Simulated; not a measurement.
{"formula": "NiIr4ZnGa2", "space_group": "P4/mmm", "property": "plasma frequency and Fermi velocity", "method": {"name": "r²SCAN", "program": "The DFT code and BoltzTraP2 26.3.1", "known_error": "In our tests on 28 metals, its plasma frequencies missed the measured ones by 13% in the median and were mostly too high, most of all in the magnets Fe and FeSn, at 1.7 and 2.6 times the measured."}, "notes": ["BoltzTraP2 interpolated the bands from 189 irreducible k-points. The sums over the Fermi surface are at 300 K, without spin–orbit coupling. The plasma frequency is Drude's, unscreened. All electrons are taken to have one mean free path λ, which isn't calculated. Correlations that make electrons heavier are left out.", "These are the figures of the magnetic order that is given, and can change much with that order.", "The remaining notes are on the crystal's structure and ground state.", "r²SCAN can give a metal moments that are too large, or that the real one lacks, and can choose the wrong order."], "structure": {"cell": {"a": 4.238, "c": 5.974}, "sites": [["Ni", "1a", 0, 0, 0], ["Ir", "4i", 0, 0.5, 0.2454], ["Zn", "1d", 0.5, 0.5, 0.5], ["Ga", "1b", 0, 0, 0.5], ["Ga", "1c", 0.5, 0.5, 0]], "relaxed_in": "r²SCAN", "starting_structure": "a calculated one from the Open Quantum Materials Database"}, "values": {"plasma_frequency_eV": 5.05, "rms_fermi_velocity_1e5_m_per_s": 5.82, "resistivity_times_mean_free_path_1e-16_ohm_m2": 14.1, "lowest_plasma_frequency_eV": 4.7, "highest_plasma_frequency_eV": 5.22, "resistivity_times_mean_free_path_along_best_axis_1e-16_ohm_m2": 13.1, "resistivity_times_mean_free_path_along_worst_axis_1e-16_ohm_m2": 16.7, "spin_polarisation_of_current_percent": 49}, "ground_state": {"method": "r²SCAN", "program": "dft", "energy_above_hull_meV_per_atom": 19, "magnetic_order": "ferromagnetic"}, "notes_on_the_results": {"notes": ["The plasma frequency is 5.22 eV in the ab plane and 4.70 along c, with a root mean square of 5.05.", "The resistivity times λ is 13.1 × 10⁻¹⁶ Ω m² in the ab plane and 16.7 along c, with a harmonic mean of 14.1.", "The mean plasma frequency is 4.37 eV for the majority spin and 2.54 eV for the minority spin, which add in squares. In these sums the two spins have 0.12 and 0.27 states per eV and atom, with root-mean-square velocities of 9.05 and 3.52 × 10⁵ m/s. With one relaxation time, the current's spin polarisation is 49%, in favour of the majority spin."]}, "run_times": {"this_property": ["r²SCAN single point with band energies, 3 runs (8 atoms, 864 k-points, spin-polarised): from 11 s (bands at 75 k-points) to 22 s (bands at 320 k-points) on 16 vCPUs (AMD EPYC), summing to 52 s.", "BoltzTraP2, band interpolation and Boltzmann transport, 2 runs (8 atoms, 11 bands): 21 s (189 irreducible k-points) and 25 s (75 irreducible k-points) on 4 vCPUs (AMD EPYC).", "Together these used 17 vCPU-minutes."]}}